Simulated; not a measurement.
{"formula": "HfTeO5", "space_group": "C2/c", "property": "lattice thermal conductivity", "of": {"temperature_K": 300}, "method": {"name": "the phonons' Boltzmann equation with three-phonon, four-phonon and isotope scattering, and wave-like tunnelling between branches, on forces from r²SCAN", "program": "The DFT code, phono3py 4.13 and FourPhonon 1.3, with our own scripts for the force constants", "known_error": "In our test of r²SCAN near 300 K on 44 crystals that are bonded in three dimensions, it lay typically 13% above single crystals' measured values and 50% above polycrystals', and one in ten was off by a factor of 2."}, "notes": ["The conductivity is a mean over directions, for the perfect lattice as it is at 0 K, whether or not that survives to this temperature.", "The force constants were fitted to the forces in 100 randomly displaced supercells, with Born charges found by perturbation theory with r²SCAN.", "The strongest bonds set the cubic forces' share, which says little of a loosely held atom.", "The carriers' medians are weighted by the heat that each mode carries, and that of the free path needn't be the product of the other two. These medians follow whichever modes still carry the heat, so more scattering can raise them.", "The carriers' speed along a direction is only its part that way, and the figures that name no direction are of the mean.", "Branches are counted from the lowest at each wavevector.", "The phonons' mesh has 630 wavevectors, and a listed mode's share of the heat is that of all its equivalent wavevectors together. The modes nearest Γ also stand for the longer waves that the mesh misses, so their shares, and those of the lowest frequencies, depend on the mesh.", "Tunnelling between branches is in the conductivity, and is left out of the shares of the heat and of the medians.", "The crystal is taken as perfectly ordered, and any mixing of its elements on one kind of site, as in a solid solution, would usually lower the conductivity, and greatly if their masses differ widely.", "An element's sites are numbered in the order in which the structure lists them.", "Wavevectors q are in the reciprocal axes of the conventional cell.", "The values leave out spin–orbit coupling.", "The remaining notes are on the crystal's structure and ground state.", "The gap in r²SCAN is typically 20 to 30% too narrow, by our tests."], "structure": {"cell": {"a": 8.514, "b": 6.193, "c": 7.339, "beta": 115.41}, "sites": [["Hf", "4e", 0, 0.4636, 0.25], ["Te", "4a", 0, 0, 0], ["O", "4e", 0, 0.1047, 0.25], ["O", "8f", 0.0122, 0.3045, 0.966], ["O", "8f", 0.2409, 0.023, 0.6256]], "relaxed_in": "r²SCAN", "starting_structure": "a calculated one from the Alexandria database"}, "values": {"conductivity_W_per_m_K": 13, "conductivity_by_axis_W_per_m_K": {"a": 18, "b": 9.4, "c": 8.1}, "principal_conductivities_W_per_m_K": [8.1, 9.4, 20], "isotopically_pure_conductivity_W_per_m_K": 13, "conductivity_in_100_nm_grains_W_per_m_K": 8.3, "conductivity_by_axis_within_one_100_nm_grain_W_per_m_K": {"a": 12, "b": 5.7, "c": 5.7}, "frequency_below_which_heat_is_carried_in_100_nm_grains_cm-1": {"50%": 107, "90%": 231}, "percent_of_heat_by_the_lowest_three_branches_in_100_nm_grains": 55, "lattice_thermal_diffusivity_mm2_per_s": 5.1, "isochoric_heat_capacity_MJ_per_m3_K": 2.44, "heat_carriers": {"median_free_path_nm": 40, "median_speed_km_per_s": 4.2, "median_lifetime_ps": 9.0, "percent_of_heat_capacity_that_carries_half_the_heat": 1.4}, "heat_carriers_along_the_best_direction": {"median_speed_km_per_s": 4.7, "median_lifetime_ps": 7.5, "percent_of_heat_capacity_that_carries_half_the_heat": 0.89}, "heat_carriers_along_the_worst_direction": {"median_speed_km_per_s": 2.3, "median_lifetime_ps": 9.3, "percent_of_heat_capacity_that_carries_half_the_heat": 0.85}, "frequency_below_which_heat_is_carried_cm-1": {"50%": 85, "90%": 184}, "percent_of_heat_by_frequency_cm-1": {"0 to 50": 22, "50 to 100": 37, "100 to 150": 23, "150 to 200": 9, "200 to 250": 3, "250 to 300": 1, "over 300": 5}, "percent_of_heat_by_branch": {"1": 21, "2": 27, "3": 20, "4": 6, "5": 2, "6": 3, "7 to 42": 21}, "modes_that_carry_the_most_heat": [{"branch": 2, "at": "q = (1/5, 1/9, 0)", "equivalent_wavevectors": 4, "frequency_cm-1": 51, "speed_km_per_s": 6.5, "lifetime_ps": 29, "percent_of_heat": 2.5}, {"branch": 2, "at": "q = (0, 1/9, 1/7)", "equivalent_wavevectors": 4, "frequency_cm-1": 39, "speed_km_per_s": 7.0, "lifetime_ps": 26, "percent_of_heat": 2.4}, {"branch": 3, "at": "q = (0, 1/9, 0)", "equivalent_wavevectors": 2, "frequency_cm-1": 45, "speed_km_per_s": 7.5, "lifetime_ps": 43, "percent_of_heat": 2.2}, {"branch": 2, "at": "q = (0, 0, 1/7)", "equivalent_wavevectors": 2, "frequency_cm-1": 35, "speed_km_per_s": 7.7, "lifetime_ps": 26, "percent_of_heat": 1.8}, {"branch": 1, "at": "q = (0, 1/9, 1/7)", "equivalent_wavevectors": 4, "frequency_cm-1": 37, "speed_km_per_s": 3.7, "lifetime_ps": 62, "percent_of_heat": 1.6}, {"branch": 3, "at": "q = (1/5, 1/9, 0)", "equivalent_wavevectors": 4, "frequency_cm-1": 85, "speed_km_per_s": 8.7, "lifetime_ps": 10, "percent_of_heat": 1.5}, {"branch": 2, "at": "q = (1/5, 0, 0)", "equivalent_wavevectors": 2, "frequency_cm-1": 24, "speed_km_per_s": 2.6, "lifetime_ps": 170, "percent_of_heat": 1.5}, {"branch": 3, "at": "q = (1/5, 0, −1/7)", "equivalent_wavevectors": 2, "frequency_cm-1": 59, "speed_km_per_s": 8.5, "lifetime_ps": 16, "percent_of_heat": 1.4}], "heat_capacity_weighted_anharmonic_linewidth_percent_of_frequency": 1.5, "cubic_forces_at_classical_thermal_displacements_percent_of_harmonic": 12, "four_phonon_percent_of_heat_carrying_phonons_scattering": 6, "tunnelling_percent_of_conductivity": 4}, "ground_state": {"method": "r²SCAN", "program": "dft", "energy_above_hull_meV_per_atom": 0, "magnetic_order": "none"}, "notes_on_the_results": {"notes": ["The direction of the lowest principal value lies 1° from c.", "The conductivity would be 7% higher without four-phonon scattering, and 1% lower in the relaxation-time approximation.", "Our own correction for the longest sound waves, which phono3py's mesh samples poorly, gives 11% of the conductivity.", "The grains' walls are taken to scatter every phonon. The conductivity in grains includes 0.50 W/(m K) of tunnelling, which was calculated again with the walls' scattering added to the modes' widths. The values by axis within one grain include tunnelling.", "Tunnelling isn't calculated again for the mean values without four-phonon scattering and with one isotope of each element, but is held at 0.49 W/(m K).", "By the fitted force constants, the lowest optical mode at Γ is 94 cm⁻¹, with 99% of its kinetic energy on O (53% on O3 and 42% on O2); and the lowest mode of the waves that double the cell, at q = (1/2, 1/2, 0), is 54 cm⁻¹, with 99% of its kinetic energy on O (55% on O3 and 24% on O1). A mode can be low because its atoms are heavy, so these shares needn't show which atom is held most loosely.", "A separate calculation of its harmonic spectrum, by frozen waves, found no imaginary mode at its own wavevectors."]}, "run_times": {"this_property": ["Drawing of randomly displaced supercells: 2 s on 4 vCPUs (AMD EPYC).", "r²SCAN single point, 46 runs: from 10 s (42 atoms, 4 k-points) to 1.7 min (70 atoms, 4 k-points) on 4 vCPUs, summing to 15 min.", "r²SCAN single point, 58 runs: from 7 s (56 atoms, 2×2×2 k-mesh) to 34 s (70 atoms, 2×2×2 k-mesh) on 16 vCPUs, summing to 14 min.", "r²SCAN DFPT permittivity and Born charges with their ground state (14 atoms, 98 k-points, further k-points of its own for the field's response): 16 s on 16 vCPUs (AMD EPYC).", "phono3py and FourPhonon, phonon Boltzmann transport with three-phonon scattering and randomly sampled four-phonon processes, after a fit of force constants to given forces (14 atoms, 630 three-phonon q-points): 7.2 min on 16 vCPUs (Intel Xeon).", "Together these used 6.7 vCPU-hours."]}}